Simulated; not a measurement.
{"case": "Mn in place of Ga or In at the interface of In₀.₂₅Ga₀.₇₅N on GaN(0001)", "method": "The results below are calculated by density functional theory, and not measured. Each follows the name of its functional. The learned potential PET-MAD relaxed 96 starting structures. From its lowest and displacements of the best, r²SCAN in our DFT code (PAW, 500 eV, Gaussian smearing of 0.1 eV) relaxed 22 to 0.02 eV/Å on a shifted 4×4 k-mesh, and gave the listed sites' values on 10×10. The cell keeps the clean superlattice's size. HSE06, also in our DFT code, ran on the whole cell at r²SCAN's structures. Its value is its difference from r²SCAN on 4×4, added to r²SCAN's. Taking that on 3×3 instead moves the energies and shifts that are given by up to 0.02 eV. For 1 of HSE06's sites our DFT code warned that a state with a gap or unpaired electrons might lie lower, which wasn't pursued. Band edges are the bulk crystal's in the same functional, placed in the cell by the potential at its atoms. A site has spin only where a moment is given, but HSE06 also allows it on the others that have no wide gap. Nothing has spin–orbit coupling.", "check_against_measurements": "Eight partition energies, of B, P and As between Si or Ge and SiGe and of Be and Zn at junctions on GaAs and InP, were compared with values worked out from measured concentrations, after scaling to the measured alloy where that differed. r²SCAN had the preferred side right in all eight and missed them by 0.05 eV (root mean square), and HSE06 by 0.07 eV, against 0.12 eV for guessing no preference. Arsenic was tested only against Ge, and the values on Si are means over two ordered alloys, of which that with 25% Ge gave P no preference. No measurement tested the segregation energies to the interface itself, the shifts, the offsets, any interstitial, any other dopant or host, or any other sort of junction.", "numerical_checks": "In 13 cases at such junctions, r²SCAN single points in VASP came within 0.02 eV of our DFT code's for one segregation energy each and any shift, and a finer k-mesh moved those by up to 0.02 eV. A longer search found no lower site for that energy. In eight more, with Li, Na, Cu, Br, Tl, Pb, Sc and Cd, r²SCAN in VASP came within 0.03 eV.", "limits": "This is one ordered interface at 0 K, with one dopant atom in each cell. It has no steps, dislocations, vacancies, clusters or second phases, which can dominate a real sample, and nothing tests whether so much of the dopant would dissolve.", "interface": "Calculated figures here are r²SCAN's, unless another method is named. The cell is a coherent (0001) superlattice of 23 Å of GaN and 24 Å of In₀.₂₅Ga₀.₇₅N, in the wurtzite structure, at r²SCAN's lattice constant of GaN (a = 3.183 Å). The In₀.₂₅Ga₀.₇₅N is compressed by 2.8% in the plane. The In₀.₂₅Ga₀.₇₅N is an ordered stand-in for the random alloy, in which every N has one In and three Ga neighbours. The two interfaces have opposite polarisation charges, and the doped one, in the cell's middle, has the In₀.₂₅Ga₀.₇₅N on the Ga-polar face. In the clean cell no carriers screen those charges, so an electron's energy changes by +0.24 eV/nm upwards through the GaN and by −0.24 through the In₀.₂₅Ga₀.₇₅N. These fields depend on the layers' thicknesses, and a dopant's carriers can screen them. The atoms and the period were relaxed in r²SCAN from the ideal lattice's sites. No intermixed or stepped interface was tried, and there are no dislocations.", "definitions": "The segregation energy is that of the cell with Mn on the lowest site found at the interface, less that with it on the lowest found in one side's interior, both in place of Ga or In. It is negative where the dopant prefers the interface, which reaches from about 3.8 Å under the boundary to 2.7 Å over it. The boundary is the height at which GaN, below, meets In₀.₂₅Ga₀.₇₅N. The energies in sites count from that lowest site at the interface. Every cell is neutral and has one dopant, so in an interior too the dopants form a sheet. Its carriers can pass to the other side, 1 to 2 nm away, so that reference isn't a bulk crystal's at a set Fermi level. The shift is the rise that the dopant gives to the bands of In₀.₂₅Ga₀.₇₅N against those of GaN, from the electrostatic potential at each side's deep atoms, followed along its slope to the boundary. Only one of the cell's two interfaces is doped. An offset is the edge of In₀.₂₅Ga₀.₇₅N less that of GaN. Sites that replace different atoms are compared at the chemical potentials that the crystals GaN and InGa₃N₄ set. It wasn't tried in place of N or as an interstitial, where it may lie lower.", "warnings": ["There is no value at a lower density, so how far the results are from a lone dopant's is untested.", "Some of these results are doubtful; see the notes after them."], "dopant_density_in_1e14_per_cm2": 2.85, "segregation_energy_eV": {"from the interior of GaN": {"r2SCAN": -0.17, "HSE06": null}, "from the interior of In₀.₂₅Ga₀.₇₅N": {"r2SCAN": 0.04, "HSE06": 0.03}}, "band_offset_shift_eV": {"r2SCAN": 0.12, "HSE06": 0.14}, "lowest_site_at_the_interface": {"relaxed_in": "r2SCAN", "place": "the second atomic layer of In₀.₂₅Ga₀.₇₅N", "sort": "in place of Ga", "height_over_the_boundary_A": 1.7, "neighbours": "4 N at 1.92 to 2.01 Å", "replaces_atom": 77, "moment_muB": {"r2SCAN": 4.0}}, "partition_energy_eV": {"inside In₀.₂₅Ga₀.₇₅N less inside GaN": {"r2SCAN": -0.2, "HSE06": null}}, "band_offsets_eV": {"r2SCAN": {"clean": {"valence": 0.21, "conduction": -0.57}, "doped": {"valence": 0.33, "conduction": -0.45}}, "HSE06": {"clean": {"valence": 0.21, "conduction": -0.6}, "doped": {"valence": 0.35, "conduction": -0.46}}}, "sites": [{"relaxed_in": "r2SCAN", "place": "the interior of GaN", "sort": "in place of Ga", "height_over_the_boundary_A": -11.4, "neighbours": "4 N at 1.96 to 2.00 Å", "replaces_atom": 37, "moment_muB": {"r2SCAN": 4.0}, "counts_as_the_interface": false, "energy_eV": {"r2SCAN": 0.17, "HSE06": null}}, {"relaxed_in": "r2SCAN", "place": "the fifth atomic layer of GaN", "sort": "in place of Ga", "height_over_the_boundary_A": -6.2, "neighbours": "4 N at 1.96 to 2.00 Å", "replaces_atom": 55, "moment_muB": {"r2SCAN": 4.0}, "counts_as_the_interface": false, "energy_eV": {"r2SCAN": 0.17}}, {"relaxed_in": "r2SCAN", "place": "the third atomic layer of GaN", "sort": "in place of Ga", "height_over_the_boundary_A": -3.6, "neighbours": "4 N at 1.96 to 2.01 Å", "replaces_atom": 63, "moment_muB": {"r2SCAN": 4.0}, "counts_as_the_interface": true, "energy_eV": {"r2SCAN": 0.15}, "band_offset_shift_eV": {"r2SCAN": 0.1}}, {"relaxed_in": "r2SCAN", "place": "the first atomic layer of GaN", "sort": "in place of Ga", "height_over_the_boundary_A": -0.9, "neighbours": "4 N at 1.97 to 2.04 Å", "replaces_atom": 71, "moment_muB": {"r2SCAN": 4.0}, "counts_as_the_interface": true, "energy_eV": {"r2SCAN": 0.1}, "band_offset_shift_eV": {"r2SCAN": 0.13}}, {"relaxed_in": "r2SCAN", "place": "the second atomic layer of In₀.₂₅Ga₀.₇₅N", "sort": "in place of Ga", "height_over_the_boundary_A": 1.7, "neighbours": "4 N at 1.92 to 2.01 Å", "replaces_atom": 77, "moment_muB": {"r2SCAN": 4.0}, "counts_as_the_interface": true, "energy_eV": {"r2SCAN": 0.0, "HSE06": 0.0}, "band_offset_shift_eV": {"r2SCAN": 0.12, "HSE06": 0.14}}, {"relaxed_in": "r2SCAN", "place": "the second atomic layer of In₀.₂₅Ga₀.₇₅N", "sort": "in place of In", "height_over_the_boundary_A": 1.7, "neighbours": "4 N at 1.97 to 2.04 Å", "replaces_atom": 79, "moment_muB": {"r2SCAN": 4.0}, "counts_as_the_interface": true, "energy_eV": {"r2SCAN": 0.1, "HSE06": null}, "band_offset_shift_eV": {"r2SCAN": 0.25, "HSE06": 0.31}}, {"relaxed_in": "r2SCAN", "place": "the interior of In₀.₂₅Ga₀.₇₅N", "sort": "in place of Ga", "height_over_the_boundary_A": 12.5, "neighbours": "4 N at 1.92 to 2.00 Å", "replaces_atom": 109, "moment_muB": {"r2SCAN": 4.0}, "counts_as_the_interface": false, "energy_eV": {"r2SCAN": -0.04, "HSE06": -0.03}}], "change_in_an_electrons_potential_energy": {"about": "In r²SCAN, with the dopant on that lowest site: the median over the other atoms in slices of 4 Å, against the deep atoms of GaN.", "height_over_the_boundary_A": [-22, -18, -14, -10, -6, -2, 2, 6, 10, 14, 18, 22], "eV": [0.03, 0.02, 0.01, 0.0, -0.01, -0.03, -0.06, 0.08, 0.07, 0.06, 0.05, 0.03]}, "why_null": ["For HSE06's segregation energy from GaN: r²SCAN gave only one of the two sites the distortion that splits Mn's partly filled level, which HSE06 favours, so HSE06's −0.27 eV compares two forms as well as two places.", "For HSE06's partition energy: r²SCAN gave only one of the two sites the distortion that splits Mn's partly filled level, which HSE06 favours, so HSE06's −0.30 eV compares two forms as well as two places.", "For an energy in sites: r²SCAN gave only one of the two sites the distortion that splits Mn's partly filled level, which HSE06 favours, so HSE06's +0.27 eV compares two forms as well as two places.", "For an energy in sites: r²SCAN gave only one of the two sites the distortion that splits Mn's partly filled level, which HSE06 favours, so HSE06's +0.25 eV compares two forms as well as two places."], "structures": {"about": "Cartesian positions in Å, both relaxed in r²SCAN. The doped one has the lowest site at the interface, and began from PET-MAD's relaxed structure. Atoms count from 1.", "cell": [[6.3656, 0.0, 0.0], [-3.1828, 5.5127, 0.0], [0.0, 0.0, 47.6252]], "boundary_z": 23.07, "clean": ["N 0.000 1.827 0.677", "N -1.602 4.600 0.676", "N 3.183 1.838 0.812", "N 1.601 4.600 0.677", "Ga 1.579 0.912 1.369", "Ga 4.786 0.912 1.369", "Ga 0.000 3.675 1.312", "Ga 3.182 3.690 1.369", "N 1.584 0.915 3.312", "N 4.781 0.915 3.312", "N 0.000 3.676 3.276", "N 3.182 3.684 3.312", "Ga 0.000 1.843 3.950", "Ga -1.588 4.592 3.950", "Ga 3.183 1.838 3.939", "Ga 1.587 4.592 3.950", "N 0.000 1.841 5.897", "N -1.589 4.593 5.897", "N 3.182 1.838 5.890", "N 1.588 4.593 5.897", "Ga 1.592 0.920 6.538", "Ga 4.773 0.920 6.538", "Ga -0.001 3.676 6.546", "Ga 3.182 3.675 6.538", "N 1.591 0.919 8.487", "N 4.774 0.919 8.487", "N -0.001 3.676 8.492", "N 3.182 3.676 8.487", "Ga 0.000 1.838 9.133", "Ga -1.593 4.595 9.133", "Ga 3.182 1.838 9.132", "Ga 1.591 4.595 9.133", "N -0.001 1.838 11.081", "N -1.592 4.595 11.081", "N 3.182 1.838 11.080", "N 1.591 4.595 11.081", "Ga 1.591 0.919 11.726", "Ga 4.773 0.919 11.726", "Ga -0.001 3.676 11.726", "Ga 3.182 3.675 11.726", "N 1.591 0.919 13.674", "N 4.773 0.919 13.674", "N -0.001 3.676 13.675", "N 3.182 3.675 13.674", "Ga -0.001 1.837 14.319", "Ga -1.593 4.595 14.319", "Ga 3.182 1.838 14.320", "Ga 1.591 4.595 14.319", "N -0.002 1.837 16.267", "N -1.594 4.595 16.267", "N 3.181 1.838 16.268", "N 1.591 4.595 16.267", "Ga 1.590 0.919 16.914", "Ga 4.772 0.919 16.914", "Ga -0.002 3.676 16.907", "Ga 3.181 3.675 16.914", "N 1.590 0.919 18.863", "N 4.772 0.919 18.864", "N -0.002 3.675 18.853", "N 3.181 3.675 18.863", "Ga -0.002 1.843 19.503", "Ga -1.589 4.592 19.503", "Ga 3.181 1.838 19.513", "Ga 1.585 4.592 19.504", "N -0.002 1.847 21.450", "N -1.586 4.589 21.450", "N 3.181 1.838 21.468", "N 1.581 4.589 21.450", "Ga 1.579 0.913 22.090", "Ga 4.782 0.913 22.090", "Ga -0.002 3.675 22.125", "Ga 3.181 3.687 22.090", "N 1.507 0.871 24.020", "N 4.854 0.871 24.020", "N -0.002 3.675 24.101", "N 3.180 3.769 24.020", "Ga -0.002 1.816 24.722", "Ga -1.612 4.604 24.722", "In 3.181 1.837 24.815", "Ga 1.608 4.604 24.722", "N -0.002 1.739 26.676", "N -1.678 4.642 26.676", "N 3.181 1.837 26.949", "N 1.674 4.642 26.676", "Ga 1.552 0.896 27.436", "Ga 4.810 0.896 27.436", "In -0.002 3.674 27.480", "Ga 3.181 3.719 27.436", "N 1.494 0.863 29.384", "N 4.869 0.863 29.384", "N -0.001 3.674 29.625", "N 3.182 3.785 29.384", "Ga -0.001 1.798 30.142", "Ga -1.627 4.613 30.142", "In 3.182 1.837 30.155", "Ga 1.625 4.613 30.143", "N -0.001 1.730 32.087", "N -1.685 4.647 32.087", "N 3.182 1.837 32.310", "N 1.684 4.647 32.087", "Ga 1.559 0.900 32.838", "Ga 4.805 0.900 32.838", "In -0.001 3.675 32.864", "Ga 3.182 3.711 32.838", "N 1.499 0.866 34.784", "N 4.866 0.866 34.784", "N 0.000 3.675 35.015", "N 3.182 3.782 34.784", "Ga 0.000 1.800 35.537", "Ga -1.625 4.613 35.536", "In 3.183 1.838 35.562", "Ga 1.624 4.613 35.536", "N 0.000 1.731 37.482", "N -1.685 4.648 37.482", "N 3.183 1.838 37.712", "N 1.684 4.648 37.482", "Ga 1.559 0.901 38.235", "Ga 4.806 0.901 38.235", "In 0.000 3.676 38.259", "Ga 3.182 3.713 38.235", "N 1.500 0.867 40.180", "N 4.865 0.867 40.180", "N 0.000 3.676 40.410", "N 3.183 3.781 40.180", "Ga 0.000 1.800 40.930", "Ga -1.625 4.614 40.930", "In 3.183 1.839 40.966", "Ga 1.625 4.614 40.930", "N 0.000 1.730 42.874", "N -1.685 4.649 42.874", "N 3.183 1.838 43.121", "N 1.685 4.649 42.874", "Ga 1.553 0.898 43.634", "Ga 4.812 0.898 43.634", "In 0.000 3.676 43.645", "Ga 3.183 3.720 43.634", "N 1.487 0.859 45.581", "N 4.878 0.859 45.581", "N 0.000 3.676 45.788", "N 3.183 3.797 45.581", "Ga 0.000 1.813 46.339", "Ga -1.613 4.607 46.339", "In 3.183 1.838 46.310", "Ga 1.613 4.607 46.339"], "doped": ["N 0.029 1.847 0.698", "N -1.572 4.621 0.698", "N 3.212 1.859 0.833", "N 1.630 4.621 0.698", "Ga 1.608 0.933 1.388", "Ga 4.815 0.933 1.388", "Ga 0.029 3.697 1.331", "Ga 3.212 3.711 1.388", "N 1.614 0.937 3.331", "N 4.810 0.937 3.331", "N 0.029 3.697 3.295", "N 3.212 3.705 3.331", "Ga 0.029 1.865 3.967", "Ga -1.558 4.614 3.967", "Ga 3.212 1.860 3.955", "Ga 1.616 4.614 3.967", "N 0.030 1.864 5.913", "N -1.559 4.616 5.913", "N 3.212 1.861 5.907", "N 1.619 4.616 5.913", "Ga 1.622 0.942 6.552", "Ga 4.803 0.942 6.552", "Ga 0.030 3.698 6.560", "Ga 3.212 3.697 6.552", "N 1.622 0.943 8.500", "N 4.804 0.943 8.500", "N 0.030 3.699 8.505", "N 3.213 3.699 8.500", "Ga 0.030 1.861 9.144", "Ga -1.562 4.618 9.144", "Ga 3.213 1.861 9.143", "Ga 1.622 4.618 9.144", "N 0.030 1.862 11.092", "N -1.561 4.619 11.092", "N 3.213 1.862 11.091", "N 1.622 4.619 11.092", "Ga 1.622 0.944 11.734", "Ga 4.805 0.944 11.734", "Ga 0.030 3.700 11.734", "Ga 3.213 3.700 11.734", "N 1.622 0.944 13.681", "N 4.805 0.944 13.681", "N 0.031 3.700 13.682", "N 3.214 3.700 13.682", "Ga 0.031 1.862 14.324", "Ga -1.561 4.620 14.324", "Ga 3.214 1.863 14.324", "Ga 1.623 4.620 14.324", "N 0.031 1.863 16.272", "N -1.561 4.621 16.271", "N 3.214 1.863 16.272", "N 1.623 4.621 16.271", "Ga 1.623 0.945 16.917", "Ga 4.805 0.945 16.916", "Ga 0.031 3.702 16.909", "Ga 3.214 3.700 16.914", "N 1.623 0.946 18.866", "N 4.805 0.946 18.866", "N 0.031 3.703 18.853", "N 3.214 3.699 18.861", "Ga 0.031 1.872 19.503", "Ga -1.558 4.617 19.501", "Ga 3.214 1.864 19.512", "Ga 1.621 4.617 19.501", "N 0.031 1.881 21.450", "N -1.557 4.614 21.445", "N 3.215 1.864 21.470", "N 1.621 4.614 21.444", "Ga 1.610 0.938 22.076", "Ga 4.818 0.937 22.080", "Ga 0.032 3.715 22.125", "Ga 3.214 3.712 22.097", "N 1.520 0.897 24.009", "N 4.902 0.891 24.012", "N 0.035 3.754 24.089", "N 3.214 3.785 24.032", "Mn 0.033 1.859 24.745", "Ga -1.586 4.629 24.746", "In 3.214 1.851 24.835", "Ga 1.648 4.630 24.748", "N 0.024 1.767 26.752", "N -1.649 4.671 26.696", "N 3.209 1.857 26.967", "N 1.704 4.670 26.698", "Ga 1.576 0.922 27.479", "Ga 4.841 0.920 27.480", "In 0.027 3.706 27.517", "Ga 3.210 3.741 27.460", "N 1.528 0.878 29.425", "N 4.890 0.877 29.426", "N 0.027 3.694 29.664", "N 3.210 3.804 29.409", "Ga 0.027 1.814 30.170", "Ga -1.599 4.629 30.178", "In 3.209 1.859 30.194", "Ga 1.652 4.629 30.178", "N 0.027 1.745 32.116", "N -1.659 4.662 32.121", "N 3.210 1.854 32.347", "N 1.713 4.662 32.122", "Ga 1.586 0.916 32.868", "Ga 4.834 0.916 32.868", "In 0.027 3.690 32.893", "Ga 3.210 3.727 32.873", "N 1.526 0.882 34.814", "N 4.895 0.882 34.814", "N 0.027 3.692 35.045", "N 3.210 3.798 34.817", "Ga 0.027 1.816 35.565", "Ga -1.596 4.630 35.566", "In 3.210 1.853 35.590", "Ga 1.651 4.630 35.566", "N 0.028 1.748 37.511", "N -1.657 4.665 37.511", "N 3.210 1.855 37.740", "N 1.712 4.665 37.511", "Ga 1.587 0.918 38.262", "Ga 4.834 0.918 38.262", "In 0.027 3.693 38.286", "Ga 3.210 3.730 38.261", "N 1.528 0.885 40.207", "N 4.893 0.885 40.207", "N 0.028 3.694 40.437", "N 3.211 3.799 40.207", "Ga 0.028 1.818 40.956", "Ga -1.597 4.632 40.955", "In 3.211 1.856 40.990", "Ga 1.653 4.632 40.956", "N 0.028 1.748 42.899", "N -1.658 4.668 42.899", "N 3.211 1.857 43.146", "N 1.714 4.668 42.899", "Ga 1.582 0.916 43.657", "Ga 4.840 0.916 43.657", "In 0.028 3.695 43.668", "Ga 3.211 3.739 43.657", "N 1.515 0.879 45.604", "N 4.907 0.879 45.604", "N 0.029 3.696 45.810", "N 3.211 3.816 45.604", "Ga 0.029 1.833 46.360", "Ga -1.584 4.627 46.360", "In 3.211 1.858 46.331", "Ga 1.642 4.627 46.360"]}, "notes_on_the_results": {"warnings": ["In r²SCAN a site in the second atomic layer of In₀.₂₅Ga₀.₇₅N is only 0.10 eV over the interface's lowest and gives a shift of +0.25 eV, so the shift hangs on which is taken.", "The clean cell has a built-in field, so its band edges are followed to the boundary, and in r²SCAN its offsets change by 0.05 eV for each Å by which that is placed differently.", "The cell's built-in field acts on any carriers that the dopant frees, so its values depend on the layers' thickness."]}, "run_times": ["r²SCAN relaxation in our DFT code, 23 runs (144 atoms): 91 to 793 s each on 16 vCPUs (AMD EPYC, Intel Xeon).", "search of the dopant's sites with the learned potential PET-MAD (144 atoms): 139 s on 16 vCPUs (Intel Xeon).", "r²SCAN single point in our DFT code, 13 runs (4 to 144 atoms): 7 to 634 s each on 16 vCPUs (AMD EPYC).", "r²SCAN single point in our DFT code, 7 runs (144 atoms): 346 to 662 s each on 60 vCPUs (AMD EPYC, Intel Xeon).", "HSE06 single point in our DFT code, 6 runs (144 atoms): 105 to 422 s each on 32 vCPUs (AMD EPYC, Intel Xeon).", "HSE06 single point in our DFT code, 4 runs (144 atoms): 393 to 1,992 s each on 60 vCPUs (AMD EPYC, Intel Xeon).", "run in our DFT code that needed a larger machine, 2 runs (144 atoms): 767 to 809 s each on 60 vCPUs (Intel Xeon).", "HSE06 single point in our DFT code, 2 runs (4 to 16 atoms): 9 to 26 s each on 16 vCPUs (AMD EPYC).", "r²SCAN band edges of a bulk crystal in our DFT code, 4 runs (4 to 16 atoms): 6 to 20 s each on 16 vCPUs (AMD EPYC).", "HSE06 band edges of a bulk crystal in our DFT code, 2 runs (4 to 16 atoms): 10 to 43 s each on 16 vCPUs (AMD EPYC)."]}